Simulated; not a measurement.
{"formula": "Cs2Li2GeO4", "space_group": "P-1", "property": "band gap under pressure", "method": {"name": "r²SCAN, from cells of slightly less and more volume with the shape and atoms relaxed, at 0 K", "program": "dft", "known_error": "In our tests of r²SCAN on nine mostly stiff crystals without moments, the gap's dE/d ln V was on average 1.0 eV from the measured one and its dE/dP 7 meV per GPa, though a soft crystal's error per GPa can be many times that."}, "notes": ["The remaining notes are on the crystal's structure and ground state.", "The gap in r²SCAN is typically 20 to 30% too narrow, by our tests."], "values": {"gap_slope_with_pressure_meV_per_GPa": 143, "gap_slope_with_log_volume_eV": -5.18, "least_direct_gap_slope_with_log_volume_eV": -4.96, "hydrostatic_bulk_modulus_GPa": 36.3}, "structure": {"cell": {"a": 5.678, "b": 5.825, "c": 9.434, "alpha": 84.25, "beta": 76.22, "gamma": 86.99}, "sites": [["Cs", "2i", 0.0174, 0.1487, 0.2875], ["Cs", "2i", 0.2859, 0.7306, 0.016], ["Li", "2i", 0.1946, 0.5866, 0.4215], ["Li", "2i", 0.4322, 0.1835, 0.4397], ["Ge", "2i", 0.3615, 0.3182, 0.7054], ["O", "2i", 0.1426, 0.3599, 0.5958], ["O", "2i", 0.2353, 0.2006, 0.8826], ["O", "2i", 0.4063, 0.8608, 0.3988], ["O", "2i", 0.4811, 0.4291, 0.2902]], "relaxed_in": "r²SCAN", "starting_structure": "a measured one from the Crystallography Open Database"}, "ground_state": {"method": "r²SCAN", "program": "dft", "energy_above_hull_meV_per_atom": 0, "band_gap_eV": 4.39, "magnetic_order": "none"}, "notes_on_the_results": {"notes": ["With 2% less and more volume (steps of 0.02 in ln V), and the shape and atoms relaxed, the pressure changes by +0.76 and −0.70 GPa, which is a bulk modulus of 36.3 GPa. Each 1% of volume changes a by 0.10%, b by 0.15% and c by 0.66%, and the angles too.", "The r²SCAN gap changes by +101 meV when squeezed and by −106 meV when stretched, so dE/d ln V is −5.18 eV and dE/dP is 142.6 meV per GPa.", "The least direct gap changes by +96 meV when squeezed and by −103 meV when stretched, so its dE/d ln V is −4.96 eV and its dE/dP is 136.5 meV per GPa."]}, "run_times": {"this_property": ["r²SCAN relaxation in a fixed cell, 11 runs (18 atoms, 144 k-points): from 23 s (2 steps) to 48 s (5 steps) on 16 vCPUs (AMD EPYC), summing to 6.3 min.", "r²SCAN single point with band energies, 3 runs (18 atoms, bands at 83 k-points): from 10 s to 11 s (both of those: 32 k-points) on 16 vCPUs (AMD EPYC), summing to 32 s.", "Together these used 1.8 vCPU-hours."]}}